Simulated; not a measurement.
{"material": "amorphous Zn₆₅Sn₃₅ oxide", "nominal_atomic_percent": {"O": 57.45, "Sn": 14.89, "Zn": 27.66}, "how_its_cells_were_made": "The learned potential PET-MAD-S 1.6 cooled 6 melts of about 101 atoms (starting temperature 3300 to 3800 K) at 72 to 230 K/ps, with its pressure corrected to DFT's, to 45% of their starting temperature, and then to 300 K in a few ps. VASP, in r²SCAN+rVV10 without spin, then relaxed each glass's atoms and volume at 0 K. Springs kept the hot anions from pairing. So fast a quench leaves more disorder than a real glass has, and the composition may really crystallise or unmix.", "cell": "Number 4 of 6. One cell's values scatter about the glass's.", "atoms_in_the_cell": {"O": 58, "Sn": 15, "Zn": 28}, "structure": {"method": "A learned potential's quench, last relaxed in r²SCAN+rVV10 by our DFT code.", "cubic_cell_side_angstrom": 10.65, "positions_angstrom": {"O": [[0.75, 6.92, 2.58], [2.74, 2.77, 5.35], [8.84, 6.35, 1.35], [4.56, 10.01, 4.1], [4.03, 9.33, 0.97], [6.33, 3.8, 9.34], [1.43, 7.13, 5.5], [1.74, 9.53, 3.48], [6.71, 7.06, 3.02], [5.23, 9.33, 9.09], [1.03, 1.48, 8.31], [8.45, 3.42, 1.03], [5.17, 1.96, 4.32], [8.92, 8.66, 0.1], [4.76, 0.59, 6.81], [8.35, 5.59, 9.24], [8.61, 2.71, 8.47], [3.67, 3.12, 8.34], [7.97, 1.99, 3.72], [0.01, 2.09, 2.99], [0.57, 4.29, 4.54], [7.61, 8.54, 8.02], [7.47, 8.14, 5.31], [6.46, 7.5, 0.34], [9.38, 8.87, 2.99], [9.53, 6.79, 5.05], [7.32, 10.57, 5.94], [4.72, 6.32, 8.98], [9.2, 1.06, 0.41], [6.08, 4.88, 4.1], [10.25, 1.76, 6.03], [4.47, 8.28, 6.54], [1.4, 1.63, 0.66], [10.12, 9.45, 5.5], [3.37, 0.57, 9.5], [7.05, 5.91, 6.66], [0.27, 3.61, 9.76], [0.88, 4.25, 1.81], [8.69, 4.63, 3.71], [2.36, 10.37, 6.31], [1.08, 4.46, 7.42], [3.63, 4.23, 2.93], [2.68, 8.56, 9.04], [10.26, 6.84, 7.66], [5.59, 1.52, 1.24], [0.74, 9.66, 0.72], [0.92, 6.61, 10.28], [5.96, 4.55, 1.45], [7.13, 10.0, 2.54], [3.98, 7.22, 3.66], [10.36, 9.5, 8.22], [6.49, 1.01, 9.18], [2.71, 1.39, 3.13], [6.34, 3.12, 6.58], [9.27, 4.22, 6.42], [4.05, 5.34, 6.14], [3.21, 3.76, 0.16], [3.79, 6.46, 0.99]], "Sn": [[4.57, 7.8, 10.31], [7.55, 6.18, 4.68], [0.38, 8.22, 4.05], [7.53, 4.3, 7.77], [1.95, 3.25, 3.43], [9.59, 2.95, 4.56], [9.1, 8.31, 6.8], [10.38, 2.73, 0.92], [0.19, 5.64, 6.07], [4.95, 5.88, 2.61], [3.52, 0.89, 5.04], [3.7, 9.79, 7.77], [2.32, 2.32, 9.65], [7.85, 8.15, 1.76], [10.42, 2.89, 7.74]], "Zn": [[7.6, 2.27, 10.15], [7.21, 3.64, 2.74], [8.28, 9.78, 4.37], [9.95, 10.19, 10.06], [10.1, 5.49, 2.57], [3.46, 8.86, 2.82], [2.4, 9.89, 10.58], [10.24, 5.49, 9.55], [4.9, 3.79, 5.17], [4.5, 3.07, 1.52], [6.86, 10.3, 7.93], [0.05, 7.83, 0.97], [7.84, 7.5, 9.56], [6.75, 1.62, 5.4], [0.91, 7.91, 8.73], [5.28, 6.58, 7.19], [0.51, 0.06, 6.78], [4.55, 4.54, 9.61], [5.16, 0.25, 10.46], [5.47, 0.5, 2.83], [2.11, 5.47, 0.8], [7.53, 5.14, 0.38], [3.33, 7.01, 5.41], [5.8, 9.19, 5.4], [5.34, 2.14, 8.03], [1.26, 0.3, 2.24], [2.87, 4.02, 6.86], [8.22, 0.84, 2.03]]}}, "density": {"method": "The volume that VASP's r²SCAN+rVV10 gave after the learned potential's quench.", "known_error": "It was 4% from the measured density (root mean square) in 45 oxide glasses and dense films.", "g_per_cm3": 6.24}, "thermal_conductivity": {"method": "Calculated by the harmonic theory of Allen and Feldman, in r²SCAN+rVV10 without spin, by our plane-wave PAW DFT code. That relaxed the cell's atoms again at its volume, to 0.003 eV/Å, and found its force constants by perturbation theory, at 500 eV and Γ. They were interpolated to 4×4×4 wavevectors, with the long-ranged forces of the Born charges. A mode's diffusivity sums its couplings to the others by the heat flux, and we gave that sum's delta function a Gaussian's standard deviation of 0.99 meV, which is four spacings of the lower half of the modes. The modes have Bose–Einstein statistics, and the structure is frozen at every temperature. Anharmonicity, the long free paths of sound waves, any electrons' heat and a film's interfaces are left out.", "known_error": "It usually reads low, and it failed its check on films. For about 55 bulk oxide glasses at room temperature, it gave a median 0.8 of the measured value, and 0.65 to 1.1 for eight in ten. About a quarter of those were measured as diffusivities, which we multiplied by our own heat capacities. For 19 oxide and nitride films the median was 0.8 too, but that range was 0.5 to 1.6, and it predicted the changes between one laboratory's films no better than assuming none. In–Zn and In–Ga–Zn oxides read 0.45 to 0.75, and no oxide of Hf or Zr could be checked. Other temperatures are nearly unchecked, and the cold values can be much lower still, as Si₃N₄'s was at 100 K.", "cautions": ["Some of these results are doubtful; see the notes after them."], "at_300_k_w_per_m_k": 0.859, "along_x_y_and_z_at_300_k_w_per_m_k": [0.829, 0.865, 0.882], "by_temperature_w_per_m_k": {"100 K": 0.483, "150 K": 0.633, "200 K": 0.737, "250 K": 0.809, "300 K": 0.859, "400 K": 0.919, "500 K": 0.952, "600 K": 0.971}, "notes_on_the_results": {"cautions": ["In this cell, the Bragg reflections are near or over our limit for a glass, so there may be some crystalline order."]}}, "dielectric_response": {"method": "Perturbation theory in r²SCAN+rVV10 by our DFT code, on a shifted 2×2×2 mesh, with the ions' part from the harmonic modes at Γ. One soft mode can dominate that part in a cell.", "known_error": "These weren't themselves checked against measurements. In 356 oxide cells both constants were a median 2% above those of a method in VASP, whose static constant erred by about 25% against measured oxides. That one was 1.6 to 1.8 times too high for five of nine films with much La or Zr, and only 0.4 to 0.6 of the four highest measured constants, those of Nb₂O₅, SrTa₂O₆, LaLuO₃ and a bismuth borate.", "electronic_dielectric_constant": 4.32, "static_dielectric_constant": 15.2, "mean_born_charges_e": {"O": -2.09, "Sn": 4.0, "Zn": 2.18}}, "notes_on_the_results": {"remarks": ["1 of the 6 melts showed Bragg peaks at first, and ended amorphous only when cooled again, faster."]}, "run_times": ["r²SCAN+rVV10 relaxation, perturbation theory with a field and Allen–Feldman sums in our DFT code (101 atoms): 694 s on 16 vCPUs (AMD EPYC)."]}